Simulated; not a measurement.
{"formula": "Y2RuAuC", "space_group": "P4/mmm", "property": "optical response and colour of a metal", "method": {"name": "r²SCAN", "program": "dft", "known_error": "In our tests on 21 metals, its reflectance near 633 nm missed the measured one by 4 percentage points in the median, but by 19 to 28 in copper, TiN and AuAl₂, and in an earlier test by 38 in VN."}, "notes": ["The spectrum is that of independent particles, without local fields or spin–orbit coupling. The free electrons' damping isn't calculated, but taken as 0.1 eV. The transitions between bands are smeared by 0.1 eV, and their lifetimes, which would smooth peaks and dips, are left out.", "A reflectance is a flat surface's at normal incidence, and the colour is that of its mirror reflection in daylight. They and ε are means over polarisations. The film is free-standing and has that mean ε, and the sunlight is AM1.5G. The sphere is far smaller than the wavelength, and a value for a range is a mean over photon energy. The dip is the lowest clear local minimum from 390 to 750 nm, and its place is only rough.", "r²SCAN puts the filled d bands of Au too high, so any transitions from them begin too low, in a true metal by some tenths of an eV.", "The lowest plasmon is taken as the first energy at which ε₁ rises through zero with an ε₂ under 2, or under 5 if that zero is sharp. The strongest peak of energy loss can lie far higher. Over 8 eV ε₁ often grazes zero, so the plasmon can be many eV wide, and another zero could have counted. Its energy hasn't been tested against measurement."], "values": {"unscreened_plasma_energy_of_free_electrons_eV": 4.86, "least_unscreened_plasma_energy_over_polarisations_eV": 4.0, "polarisation_of_plasmon_and_onset": "along c", "lowest_plasmon_eV": 8.02, "interband_onset_eV": null, "reflectance_percent": {"450 nm": 51, "550 nm": 44, "633 nm": 49, "650 nm": 50}, "permittivity_at_633_nm": {"ε1": -1.2, "ε2": 14}, "dip_in_reflectance": {"wavelength_nm": 540, "reflectance_percent": 44}, "interband_ε2": {"0.5 eV": 35, "0.75 eV": 24, "1 eV": 17, "1.25 eV": 18, "1.5 eV": 16, "2 eV": 13, "3 eV": 9.0, "5 eV": 6.8}, "plasmonic_quality_−ε1/ε2_at_633_nm": 0.09, "colour_CIELAB": {"L*": 73, "a*": 5, "b*": -4, "C*": 6}, "sunlight_absorbed_by_an_opaque_piece_percent": 45, "daylight_through_a_10_nm_film_percent": 34, "width_of_hyperbolic_range_eV": 0.0, "absorption_of_a_small_sphere_in_water_um2_per_um3": {"400 to 700 nm": 20, "700 to 1350 nm": 7.9}, "mean_interband_ε2_from_800_to_2500_nm": 21}, "structure": {"cell": {"a": 4.975, "c": 3.857}, "sites": [["Y", "2e", 0, 0.5, 0.5], ["Ru", "1a", 0, 0, 0], ["Au", "1c", 0.5, 0.5, 0], ["C", "1b", 0, 0, 0.5]], "relaxed_in": "r²SCAN", "starting_structure": "a calculated one from the Alexandria database"}, "ground_state": {"method": "r²SCAN", "program": "dft", "energy_above_hull_meV_per_atom": 0, "magnetic_order": "none"}, "notes_on_the_results": {"notes": ["The free electrons' plasma energy is 4.86 eV (4.0 across c and 6.2 along c). The plasmon is given for light polarised along c, where the crystal conducts best. That polarisation's ε₁ first rises through zero at 3.82 eV, but with an ε₂ of 6.0 that is too damped to count as a plasmon. The lowest zero that is sharp, or has little loss, is the plasmon at 8.02 eV.", "Up to 8 eV, the mean ε₂ of the transitions between bands has a local peak of 7.9 at 6.0 eV. For light polarised along c, the ε₂ of the transitions between bands is already over 1 at 0.3 eV, the lowest energy that is looked at, so no onset is given. A clear window, in which it stays under 1 just above the plasmon, is looked for only where the plasmon lies under 5 eV.", "At 633 nm, by axis, ε is 0.30 + 13i across c and −4.3 + 15i along c. Depending on the polarisation, it reflects 46% across c and 56% along c, a contrast of 10 points.", "The absorption of a small sphere of it in water has no strong, clear peak between 0.5 and 5 eV, but rises to 49 μm² per μm³ by 5 eV. The sphere's plasmon needs ε₁ near −3.5 and a small ε₂.", "From 1.58 eV to 2.62 eV, ε₁ is negative for one polarisation and positive for another, and that is the widest of several such stretches. But to count as hyperbolic it has to be larger in size than ε₂ in both, and no such range is 0.05 eV wide. Within that stretch it comes nearest at 2.21 eV, where ε is 1.1 + 11i across c and −1.4 + 14i along c."]}, "run_times": {"this_property": ["r²SCAN single point with independent-particle optics (5 atoms, 576 k-points, 44 empty bands, k·p interpolation between the k-points): 8.0 min on 4 vCPUs (AMD EPYC)."]}}